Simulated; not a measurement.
{"formula": "Sr2Ca6P", "space_group": "Fm-3m", "property": "optical response and colour of a metal", "method": {"name": "r²SCAN", "program": "dft", "known_error": "In our tests on 21 metals, its reflectance near 633 nm missed the measured one by 4 percentage points in the median, but by 19 to 28 in copper, TiN and AuAl₂, and in an earlier test by 38 in VN."}, "notes": ["The spectrum is that of independent particles, without local fields or spin–orbit coupling. The free electrons' damping isn't calculated, but taken as 0.1 eV. The transitions between bands are smeared by 0.1 eV, and their lifetimes, which would smooth peaks and dips, are left out.", "A reflectance is a flat surface's at normal incidence, and the colour is that of its mirror reflection in daylight. They and ε are means over polarisations. The film is free-standing and has that mean ε, and the sunlight is AM1.5G. The sphere is far smaller than the wavelength, and a value for a range is a mean over photon energy.", "These are the figures of the magnetic order that is given, and can change much with that order. The plasma energy and colour can be far off if the moments are false.", "The lowest plasmon is taken as the first energy at which ε₁ rises through zero with an ε₂ under 2, or under 5 if that zero is sharp. The strongest peak of energy loss can lie far higher. Over 8 eV ε₁ often grazes zero, so the plasmon can be many eV wide, and another zero could have counted. Its energy hasn't been tested against measurement."], "caution": "The crystal's structure or ground state is in some doubt; see the notes after the results.", "values": {"unscreened_plasma_energy_of_free_electrons_eV": 1.89, "lowest_plasmon_eV": 9.26, "interband_onset_eV": null, "reflectance_percent": {"450 nm": 31, "550 nm": 46, "633 nm": 51, "650 nm": 51}, "permittivity_at_633_nm": {"ε1": -3.6, "ε2": 6.2}, "interband_ε2": {"0.5 eV": 44, "0.75 eV": 58, "1 eV": 18, "1.25 eV": 10, "1.5 eV": 8.0, "2 eV": 5.8, "3 eV": 3.0, "5 eV": 2.6}, "plasmonic_quality_−ε1/ε2_at_633_nm": 0.58, "colour_CIELAB": {"L*": 74, "a*": -3, "b*": 17, "C*": 17}, "sunlight_absorbed_by_an_opaque_piece_percent": 46, "daylight_through_a_10_nm_film_percent": 60, "absorption_of_a_small_sphere_in_water_um2_per_um3": {"400 to 700 nm": 47, "700 to 1350 nm": 14}, "mean_interband_ε2_from_800_to_2500_nm": 28}, "structure": {"cell": {"a": 11.466}, "sites": [["Sr", "8c", 0.25, 0.25, 0.25], ["Ca", "24e", 0.2509, 0, 0], ["P", "4a", 0, 0, 0]], "relaxed_in": "r²SCAN", "starting_structure": "a calculated one from the Alexandria database"}, "ground_state": {"method": "r²SCAN", "program": "dft", "energy_above_hull_meV_per_atom": 71, "magnetic_order": "ferromagnetic"}, "notes_on_the_results": {"notes": ["The mean ε₁ first rises through zero at 0.33 eV, but with an ε₂ of 43 that is too damped to count as a plasmon. The lowest zero that is sharp, or has little loss, is the plasmon at 9.26 eV.", "Up to 8 eV, the mean ε₂ of the transitions between bands has a local peak of 64 at 0.7 eV. It is already over 1 at 0.3 eV, the lowest energy that is looked at, so no onset is given. A clear window, in which it stays under 1 just above the plasmon, is looked for only where the plasmon lies under 5 eV.", "Between 0.5 and 5 eV, a small sphere of it in water absorbs with its most prominent peak at 2.52 eV, where its cross-section for each volume is 62 μm² per μm³ and ε is −1.8 + 3.5i. The sphere's plasmon needs ε₁ near −3.5 and a small ε₂.", "The remaining notes are on the crystal's structure and ground state.", "DFT often gives a metal weak moments that the real one lacks, so this one's may not be real."]}, "run_times": {"this_property": ["r²SCAN single point with independent-particle optics (9 atoms, 6×6×6 k-mesh, 184 bands, k·p interpolation between the k-points, spin-polarised): 2.1 min on 4 vCPUs (AMD EPYC)."]}}